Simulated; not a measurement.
{"formula": "Cu2P8Se3I2", "space_group": "Pbcm", "property": "orbital make-up of the electronic states", "method": {"name": "r²SCAN+rVV10, with Löwdin's projections of the states", "program": "our DFT code", "known_error": "In our tests on 61 crystals, our DFT code and VASP agreed within 0.05 eV on a centre and 1 point on a share nine times in ten, but another choice of orbitals often changes a share by 10 to 60% of itself, and typically moves a centre by 0.1 eV, or by 0.3 for an early metal's d and 0.7 for a metal's p."}, "notes": ["Our DFT code projects the states on free atoms' orbitals, made orthogonal by Löwdin's method, and our own script averages over energy, so counts and shares are approximate.", "A shell's centre is the mean energy of the middle 80% of its filled states, over all its element's atoms, and its marks are the means around their 10% and 90% points. Its count includes its share of the bonds, so a formally empty shell has one too.", "Energies are from the valence-band top, and states are counted down to −12 eV, or −17 for P 3p, Se 4p and I 5p. A shell may have gaps between its marks, so its centre is a mean and needn't be a level. Weight in a distant band can pull a mark far out, and the centre too.", "The shares of the highest filled and the lowest empty state are means over any states that are degenerate with them. Those within 0.3 eV can differ, since a flatter band nearby can outweigh that state.", "The rest of the states lies in shells that aren't named, such as most elements' outer s, or in no orbital, as between the atoms. Most metals' empty p shells aren't projected on, so their neighbours' counts and shares take in part of that weight.", "These states are calculated without spin–orbit coupling, which would split I 5p and Se 4p.", "The remaining notes are on the crystal's structure and ground state.", "r²SCAN+rVV10 puts Cu's and Ag's filled d levels too high, so such a compound's gap is typically 0.6 to 1.1 eV too narrow, and can close."], "structure": {"cell": {"a": 9.112, "b": 12.362, "c": 13.79}, "sites": [["Cu", "4d", 0.0049, 0.1259, 0.25], ["Cu", "4d", 0.1935, 0.4183, 0.25], ["P", "8e", 0.0757, 0.1932, 0.108], ["P", "8e", 0.1856, 0.0689, 0.0191], ["P", "8e", 0.2362, 0.1676, 0.6126], ["P", "8e", 0.4523, 0.2448, 0.5798], ["Se", "4c", 0.9044, 0.25, 0], ["Se", "8e", 0.3986, 0.0786, 0.1065], ["I", "4d", 0.0998, 0.9233, 0.25], ["I", "4d", 0.281, 0.6173, 0.25]], "relaxed_in": "r²SCAN+rVV10", "starting_structure": "a calculated one from the Materials Project"}, "values": {"filled_shells": {"Cu 3d": {"electrons_per_atom": 9.7, "centre_eV": -1.97, "lower_mark_eV": -3.4, "upper_mark_eV": -0.6}, "P 3p": {"electrons_per_atom": 3.3, "centre_eV": null, "lower_mark_eV": null, "upper_mark_eV": -1.1}, "Se 4p": {"electrons_per_atom": 4.2, "centre_eV": null, "lower_mark_eV": null, "upper_mark_eV": -0.9}, "I 5p": {"electrons_per_atom": 5.5, "centre_eV": -1.89, "lower_mark_eV": -3.7, "upper_mark_eV": -0.3}}, "shares_within_0.3_eV_of_the_valence_band_top_percent": {"I 5p": 36, "Cu 3d": 32, "P 3p": 20, "Se 4p": 6, "the rest": 6}, "shares_within_0.3_eV_of_the_conduction_band_bottom_percent": {"P 3p": 57, "Se 4p": 20, "I 5p": 3, "Cu 3d": 3, "the rest": 17}, "shares_of_the_highest_filled_state_percent": {"P 3p": 31, "Cu 3d": 29, "I 5p": 20, "Se 4p": 8, "the rest": 12}, "shares_of_the_lowest_empty_state_percent": {"P 3p": 57, "Se 4p": 19, "Cu 3d": 4, "I 5p": 3, "the rest": 17}}, "ground_state": {"method": "r²SCAN+rVV10", "program": "our DFT code", "energy_above_hull_meV_per_atom": 0, "magnetic_order": "none"}, "notes_on_the_results": {"notes": ["Part of P 3p lies far down, among the s bands, which pull its lower mark down to −10.6 eV, and can pull its centre too, which comes out at −4.34 eV, so neither is given as a value.", "Part of Se 4p lies far down, among the s bands, which pull its lower mark down to −7.6 eV, and can pull its centre too, which comes out at −3.16 eV, so neither is given as a value."]}, "run_times": {"this_property": ["Our DFT code, r²SCAN+rVV10 single point with density of states (60 atoms, 3×3×3 k-mesh, 120-point k-mesh for the density of states): 10 min on 16 vCPUs (Intel Xeon)."]}}